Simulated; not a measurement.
{"material": "amorphous Sc₀.₆Ta₀.₄O₁.₉ on 4H-SiC", "family": "amorphous insulators on GaN and silicon carbide", "design": {"channel": "4H-SiC", "host": "Sc", "guest": "Ta", "share": 0.4, "nitrogen": 0}, "what": "one periodic stack of amorphous Sc₀.₆Ta₀.₄O₁.₉ and 4H-SiC(0001), with two interfaces", "formula": "Sc19Ta13C120H24O73Si120", "method": "Quenched from the melt with the learned potential PET-MAD, and partly relaxed in r²SCAN with the channel's inner planes held. The barriers use this stack's line-up, HSE06 edges for the channel, and dielectric-dependent PBE0 edges for the vibrating glass. The channel is two mirrored halves, whose backs are capped with hydrogen and face each other across a gap.", "check_against_measurements": {"summary": "Barriers for holes were compared with 18 photoemission values from three groups, mostly of simple oxides on GaN. A change of insulator within one group's values was 0.63 eV off, against 1.03 eV for predicting no change, but among the metal oxides alone it was hardly better than predicting no change. Barriers for electrons failed the same check (1.6 eV off, no better than no change), and oxynitrides, the interface's own dipole and the other properties are unchecked.", "properties": {"barrier for holes": {"bar": "missed, with an error in a change of 0.63 eV, where 0.5 was allowed and predicting no change gives 1.03", "least_change_taken_as_resolved": "0.65 eV"}}, "failed": {"barrier for electrons": "an error in a change of 1.63 eV, against a bar of 0.50 and 1.60 for predicting no change"}}, "known_limit": "Against 12 measured cases on GaN and SiC, ten of this method's conduction edges were within about 0.8 eV, as often high as low. MgO's was about 3 eV too low, and that of an oxide of Al and Ti 1.5 eV too high. So a change in the barrier for electrons between insulators was no better than predicting none.", "caveats": ["By our own rule, a cell is partly crystallised if its cations' strongest Bragg peak is over half a perfect crystal's. Glassy ones have 0.15 to 0.4 of it, and some lie between.", "The hybrid's gaps of these glasses can miss those of real films by about 2 eV either way. Silica's is 9.9 eV against a measured 8.9 (Afanas'ev and Stesmans, 2000), and MgO's barriers on GaN are 2.3 eV for holes and 0.1 for electrons, against a measured 1.2 and 2.8 (Supardan and colleagues, 2019)."], "quench_ps": 13.8, "partly_crystallised": false, "strongest_bragg_peak_of_the_cations": 0.282, "barriers_ev": {"electrons": 0.508, "holes": 2.124}, "r2scan_gap_at_one_k_point_ev": 2.755, "largest_force_left_ev_angstrom": 0.104, "structure_from_learned_potential": {"lattice_angstrom": [[9.228, 5.328, 0.0], [-9.228, 5.328, 0.0], [0.0, 0.0, 44.237]], "sites_fractional": [["Si", 0.0019, 0.5053, 0.6195], ["Si", 0.1705, 0.8367, 0.6194], ["Si", 0.0058, 0.005, 0.6197], ["Si", 0.1705, 0.3398, 0.6204], ["Si", 0.337, 0.6699, 0.6193], ["Si", 0.3351, 0.1682, 0.6202], ["Si", 0.505, 0.5059, 0.6194], ["Si", 0.6731, 0.8396, 0.6192], ["Si", 0.4996, 0.0009, 0.6182], ["Si", 0.6679, 0.3343, 0.6199], ["Si", 0.8385, 0.668, 0.6188], ["Si", 0.8352, 0.1697, 0.6184], ["C", 0.1698, 0.6697, 0.6054], ["C", 0.3341, 0.0025, 0.6045], ["C", 0.1704, 0.1722, 0.6058], ["C", 0.3369, 0.5034, 0.6053], ["C", 0.5039, 0.8354, 0.6052], ["C", 0.5013, 0.3363, 0.606], ["C", 0.6722, 0.6715, 0.6055], ["C", 0.8384, 0.0043, 0.6051], ["C", 0.6679, 0.1679, 0.6048], ["C", 0.8348, 0.501, 0.605], ["C", 0.0035, 0.8363, 0.6054], ["C", 0.0026, 0.3378, 0.6058], ["Si", 0.1671, 0.6672, 0.5627], ["Si", 0.3331, 0.0004, 0.5624], ["Si", 0.1674, 0.1678, 0.563], ["Si", 0.3337, 0.5003, 0.5627], ["Si", 0.5006, 0.8334, 0.5625], ["Si", 0.4998, 0.3336, 0.563], ["Si", 0.6676, 0.6674, 0.5627], ["Si", 0.8342, 0.0006, 0.5625], ["Si", 0.6667, 0.1669, 0.5624], ["Si", 0.8334, 0.4999, 0.5625], ["Si", 0.0006, 0.8339, 0.5627], ["Si", 0.0005, 0.3342, 0.5628], ["C", 0.1667, 0.5, 0.5485], ["C", 0.3333, 0.8333, 0.5485], ["C", 0.1667, 1.0, 0.5485], ["C", 0.3333, 0.3333, 0.5485], ["C", 0.5, 0.6667, 0.5485], ["C", 0.5, 0.1667, 0.5485], ["C", 0.6667, 0.5, 0.5485], ["C", 0.8333, 0.8333, 0.5485], ["C", 0.6667, 1.0, 0.5485], ["C", 0.8333, 0.3333, 0.5485], ["C", 0.0, 0.6667, 0.5485], ["C", 0.0, 0.1667, 0.5485], ["Si", 0.1667, 0.5, 0.5057], ["Si", 0.3333, 0.8333, 0.5057], ["Si", 0.1667, 1.0, 0.5057], ["Si", 0.3333, 0.3333, 0.5057], ["Si", 0.5, 0.6667, 0.5057], ["Si", 0.5, 0.1667, 0.5057], ["Si", 0.6667, 0.5, 0.5057], ["Si", 0.8333, 0.8333, 0.5057], ["Si", 0.6667, 1.0, 0.5057], ["Si", 0.8333, 0.3333, 0.5057], ["Si", 0.0, 0.6667, 0.5057], ["Si", 0.0, 0.1667, 0.5057], ["C", 0.1667, 0.6667, 0.4914], ["C", 0.3333, 0.0, 0.4914], ["C", 0.1667, 0.1667, 0.4914], ["C", 0.3333, 0.5, 0.4914], ["C", 0.5, 0.8333, 0.4914], ["C", 0.5, 0.3333, 0.4914], ["C", 0.6667, 0.6667, 0.4914], ["C", 0.8333, 0.0, 0.4914], ["C", 0.6667, 0.1667, 0.4914], ["C", 0.8333, 0.5, 0.4914], ["C", 0.0, 0.8333, 0.4914], ["C", 0.0, 0.3333, 0.4914], ["Si", 0.1667, 0.6667, 0.4487], ["Si", 0.3333, 0.0, 0.4487], ["Si", 0.1667, 0.1667, 0.4487], ["Si", 0.3333, 0.5, 0.4487], ["Si", 0.5, 0.8333, 0.4487], ["Si", 0.5, 0.3333, 0.4487], ["Si", 0.6667, 0.6667, 0.4487], ["Si", 0.8333, 0.0, 0.4487], ["Si", 0.6667, 0.1667, 0.4487], ["Si", 0.8333, 0.5, 0.4487], ["Si", 0.0, 0.8333, 0.4487], ["Si", 0.0, 0.3333, 0.4487], ["C", 1.0, 0.5, 0.4346], ["C", 0.1667, 0.8333, 0.4346], ["C", 0.0, 0.0, 0.4346], ["C", 0.1667, 0.3333, 0.4346], ["C", 0.3333, 0.6667, 0.4346], ["C", 0.3333, 0.1667, 0.4346], ["C", 0.5, 0.5, 0.4346], ["C", 0.6667, 0.8333, 0.4346], ["C", 0.5, 1.0, 0.4346], ["C", 0.6667, 0.3333, 0.4346], ["C", 0.8333, 0.6667, 0.4346], ["C", 0.8333, 0.1667, 0.4346], ["Si", 1.0, 0.5, 0.3918], ["Si", 0.1667, 0.8333, 0.3918], ["Si", 0.0, 0.0, 0.3918], ["Si", 0.1667, 0.3333, 0.3918], ["Si", 0.3333, 0.6667, 0.3918], ["Si", 0.3333, 0.1667, 0.3918], ["Si", 0.5, 0.5, 0.3918], ["Si", 0.6667, 0.8333, 0.3918], ["Si", 0.5, 1.0, 0.3918], ["Si", 0.6667, 0.3333, 0.3918], ["Si", 0.8333, 0.6667, 0.3918], ["Si", 0.8333, 0.1667, 0.3918], ["C", 0.1667, 0.6667, 0.3776], ["C", 0.3333, 0.0, 0.3776], ["C", 0.1667, 0.1667, 0.3776], ["C", 0.3333, 0.5, 0.3776], ["C", 0.5, 0.8333, 0.3776], ["C", 0.5, 0.3333, 0.3776], ["C", 0.6667, 0.6667, 0.3776], ["C", 0.8333, 0.0, 0.3776], ["C", 0.6667, 0.1667, 0.3776], ["C", 0.8333, 0.5, 0.3776], ["C", 0.0, 0.8333, 0.3776], ["C", 0.0, 0.3333, 0.3776], ["H", 0.1667, 0.6667, 0.3534], ["H", 0.3333, 0.0, 0.3534], ["H", 0.1667, 0.1667, 0.3534], ["H", 0.3333, 0.5, 0.3534], ["H", 0.5, 0.8333, 0.3534], ["H", 0.5, 0.3333, 0.3534], ["H", 0.6667, 0.6667, 0.3534], ["H", 0.8333, 0.0, 0.3534], ["H", 0.6667, 0.1667, 0.3534], ["H", 0.8333, 0.5, 0.3534], ["H", 0.0, 0.8333, 0.3534], ["H", 0.0, 0.3333, 0.3534], ["Si", 0.0009, 0.5016, 0.0011], ["Si", 0.1681, 0.8385, 0.9995], ["Si", 0.9995, 0.0025, 0.9989], ["Si", 0.1682, 0.3372, 0.9994], ["Si", 0.3308, 0.6668, 0.0], ["Si", 0.3328, 0.17, 0.0002], ["Si", 0.4991, 0.5041, 0.0017], ["Si", 0.6674, 0.8336, 0.9978], ["Si", 0.5027, 0.0017, 0.9994], ["Si", 0.6628, 0.3361, 0.0012], ["Si", 0.835, 0.6677, 0.9991], ["Si", 0.8311, 0.1669, 0.0001], ["C", 0.1665, 0.6704, 0.014], ["C", 0.3356, 0.0031, 0.0136], ["C", 0.1656, 0.1694, 0.0138], ["C", 0.3316, 0.5025, 0.0147], ["C", 0.5002, 0.833, 0.0131], ["C", 0.497, 0.3358, 0.0149], ["C", 0.6687, 0.6696, 0.0139], ["C", 0.8319, 0.0002, 0.0132], ["C", 0.6657, 0.1681, 0.0144], ["C", 0.8344, 0.5016, 0.0143], ["C", 0.0009, 0.8359, 0.0134], ["C", 0.0002, 0.3337, 0.0139], ["Si", 0.1666, 0.6676, 0.0569], ["Si", 0.3338, 0.0006, 0.0567], ["Si", 0.1663, 0.1672, 0.0566], ["Si", 0.3328, 0.5004, 0.0572], ["Si", 0.5003, 0.8331, 0.0564], ["Si", 0.4992, 0.3335, 0.0573], ["Si", 0.6674, 0.6678, 0.0567], ["Si", 0.8329, 0.9996, 0.0564], ["Si", 0.6663, 0.1666, 0.057], ["Si", 0.8337, 0.5006, 0.057], ["Si", 0.0001, 0.8338, 0.0565], ["Si", 0.0, 0.333, 0.0569], ["C", 0.1667, 0.5, 0.071], ["C", 0.3333, 0.8333, 0.071], ["C", 0.1667, 1.0, 0.071], ["C", 0.3333, 0.3333, 0.071], ["C", 0.5, 0.6667, 0.071], ["C", 0.5, 0.1667, 0.071], ["C", 0.6667, 0.5, 0.071], ["C", 0.8333, 0.8333, 0.071], ["C", 0.6667, 1.0, 0.071], ["C", 0.8333, 0.3333, 0.071], ["C", 0.0, 0.6667, 0.071], ["C", 0.0, 0.1667, 0.071], ["Si", 0.1667, 0.5, 0.1138], ["Si", 0.3333, 0.8333, 0.1138], ["Si", 0.1667, 1.0, 0.1138], ["Si", 0.3333, 0.3333, 0.1138], ["Si", 0.5, 0.6667, 0.1138], ["Si", 0.5, 0.1667, 0.1138], ["Si", 0.6667, 0.5, 0.1138], ["Si", 0.8333, 0.8333, 0.1138], ["Si", 0.6667, 1.0, 0.1138], ["Si", 0.8333, 0.3333, 0.1138], ["Si", 0.0, 0.6667, 0.1138], ["Si", 0.0, 0.1667, 0.1138], ["C", 0.1667, 0.6667, 0.1281], ["C", 0.3333, 0.0, 0.1281], ["C", 0.1667, 0.1667, 0.1281], ["C", 0.3333, 0.5, 0.1281], ["C", 0.5, 0.8333, 0.1281], ["C", 0.5, 0.3333, 0.1281], ["C", 0.6667, 0.6667, 0.1281], ["C", 0.8333, 0.0, 0.1281], ["C", 0.6667, 0.1667, 0.1281], ["C", 0.8333, 0.5, 0.1281], ["C", 0.0, 0.8333, 0.1281], ["C", 0.0, 0.3333, 0.1281], ["Si", 0.1667, 0.6667, 0.1708], ["Si", 0.3333, 0.0, 0.1708], ["Si", 0.1667, 0.1667, 0.1708], ["Si", 0.3333, 0.5, 0.1708], ["Si", 0.5, 0.8333, 0.1708], ["Si", 0.5, 0.3333, 0.1708], ["Si", 0.6667, 0.6667, 0.1708], ["Si", 0.8333, 0.0, 0.1708], ["Si", 0.6667, 0.1667, 0.1708], ["Si", 0.8333, 0.5, 0.1708], ["Si", 0.0, 0.8333, 0.1708], ["Si", 0.0, 0.3333, 0.1708], ["C", 1.0, 0.5, 0.1849], ["C", 0.1667, 0.8333, 0.1849], ["C", 0.0, 0.0, 0.1849], ["C", 0.1667, 0.3333, 0.1849], ["C", 0.3333, 0.6667, 0.1849], ["C", 0.3333, 0.1667, 0.1849], ["C", 0.5, 0.5, 0.1849], ["C", 0.6667, 0.8333, 0.1849], ["C", 0.5, 1.0, 0.1849], ["C", 0.6667, 0.3333, 0.1849], ["C", 0.8333, 0.6667, 0.1849], ["C", 0.8333, 0.1667, 0.1849], ["Si", 1.0, 0.5, 0.2277], ["Si", 0.1667, 0.8333, 0.2277], ["Si", 0.0, 0.0, 0.2277], ["Si", 0.1667, 0.3333, 0.2277], ["Si", 0.3333, 0.6667, 0.2277], ["Si", 0.3333, 0.1667, 0.2277], ["Si", 0.5, 0.5, 0.2277], ["Si", 0.6667, 0.8333, 0.2277], ["Si", 0.5, 1.0, 0.2277], ["Si", 0.6667, 0.3333, 0.2277], ["Si", 0.8333, 0.6667, 0.2277], ["Si", 0.8333, 0.1667, 0.2277], ["C", 0.1667, 0.6667, 0.2419], ["C", 0.3333, 0.0, 0.2419], ["C", 0.1667, 0.1667, 0.2419], ["C", 0.3333, 0.5, 0.2419], ["C", 0.5, 0.8333, 0.2419], ["C", 0.5, 0.3333, 0.2419], ["C", 0.6667, 0.6667, 0.2419], ["C", 0.8333, 0.0, 0.2419], ["C", 0.6667, 0.1667, 0.2419], ["C", 0.8333, 0.5, 0.2419], ["C", 0.0, 0.8333, 0.2419], ["C", 0.0, 0.3333, 0.2419], ["H", 0.1667, 0.6667, 0.2661], ["H", 0.3333, 0.0, 0.2661], ["H", 0.1667, 0.1667, 0.2661], ["H", 0.3333, 0.5, 0.2661], ["H", 0.5, 0.8333, 0.2661], ["H", 0.5, 0.3333, 0.2661], ["H", 0.6667, 0.6667, 0.2661], ["H", 0.8333, 0.0, 0.2661], ["H", 0.6667, 0.1667, 0.2661], ["H", 0.8333, 0.5, 0.2661], ["H", 0.0, 0.8333, 0.2661], ["H", 0.0, 0.3333, 0.2661], ["O", 0.7565, 0.3578, 0.8582], ["O", 0.1979, 0.9466, 0.8342], ["O", 0.8376, 0.1673, 0.6557], ["O", 0.9786, 0.3889, 0.9109], ["O", 0.9166, 0.1523, 0.7094], ["O", 0.9667, 0.1622, 0.7966], ["O", 0.3241, 0.1721, 0.963], ["O", 0.5192, 0.5631, 0.7152], ["O", 0.9158, 0.4476, 0.71], ["O", 0.499, 0.8662, 0.9056], ["O", 0.2717, 0.1755, 0.9068], ["Ta", 0.051, 0.3567, 0.8047], ["O", 0.9647, 0.4806, 0.8119], ["O", 0.7283, 0.7392, 0.8969], ["O", 0.3317, 0.1535, 0.6573], ["Ta", 0.5637, 0.756, 0.745], ["Ta", 0.2451, 0.3989, 0.8617], ["O", 0.7325, 0.466, 0.7749], ["Sc", 0.3409, 0.8408, 0.9363], ["O", 0.3773, 0.6418, 0.7679], ["O", 0.4567, 0.1961, 0.859], ["Sc", 0.5379, 0.0073, 0.7958], ["O", 0.4061, 0.8547, 0.8263], ["O", 0.1854, 0.4591, 0.7125], ["Ta", 0.1546, 0.0058, 0.6872], ["Sc", 0.5929, 0.4096, 0.8705], ["O", 0.1701, 0.1758, 0.8505], ["Sc", 0.0509, 0.0502, 0.814], ["O", 0.2909, 0.9349, 0.8958], ["Sc", 0.3547, 0.8014, 0.8726], ["Ta", 0.7548, 0.0218, 0.6898], ["O", 0.6854, 0.2097, 0.8048], ["Sc", 0.3494, 0.5217, 0.6844], ["O", 0.5406, 0.2894, 0.7215], ["O", 0.6605, 0.3233, 0.6561], ["Sc", 0.373, 0.3479, 0.9347], ["O", 0.6009, 0.7431, 0.8193], ["Ta", 0.8683, 0.9071, 0.8805], ["Ta", 0.1533, 0.4962, 0.9332], ["O", 0.7106, 0.8455, 0.7125], ["Ta", 0.606, 0.4658, 0.744], ["O", 0.9986, 0.5127, 0.6567], ["O", 0.4934, 0.5112, 0.9647], ["Sc", 0.4024, 0.6605, 0.8153], ["O", 0.5136, 0.527, 0.6564], ["Ta", 0.2719, 0.076, 0.8707], ["Sc", 0.5242, 0.1735, 0.6842], ["Sc", 0.6896, 0.6749, 0.6839], ["O", 0.404, 0.7305, 0.7158], ["O", 0.8193, 0.1666, 0.9629], ["Sc", 0.0028, 0.3443, 0.6878], ["O", 0.2978, 0.6008, 0.857], ["O", 0.246, 0.4278, 0.8135], ["O", 0.0426, 0.9357, 0.8952], ["O", 0.4873, 0.9934, 0.6547], ["O", 0.382, 0.0188, 0.7746], ["O", 0.5078, 0.9901, 0.962], ["Sc", 0.6725, 0.0025, 0.9306], ["O", 0.1752, 0.3596, 0.6574], ["O", 0.7052, 0.5346, 0.8317], ["O", 0.1509, 0.6932, 0.7094], ["O", 0.8771, 0.8978, 0.8385], ["O", 0.0215, 0.0114, 0.6565], ["Ta", 0.1821, 0.888, 0.7924], ["O", 0.1917, 0.1455, 0.7153], ["Sc", 0.3395, 0.159, 0.7464], ["O", 0.8428, 0.6609, 0.6561], ["O", 0.7725, 0.5814, 0.7112], ["O", 0.2519, 0.4223, 0.906], ["O", 0.1819, 0.854, 0.9617], ["Sc", 0.8477, 0.2549, 0.8785], ["O", 0.1754, 0.7291, 0.7707], ["O", 0.8314, 0.6634, 0.9623], ["O", 0.309, 0.6593, 0.9624], ["Sc", 0.3403, 0.8372, 0.6853], ["Sc", 0.7569, 0.713, 0.8074], ["O", 0.2138, 0.6619, 0.9096], ["O", 0.3281, 0.0058, 0.7052], ["O", 0.1733, 0.0558, 0.7782], ["O", 0.613, 0.9224, 0.7655], ["O", 0.6627, 0.6695, 0.7641], ["Ta", 0.2092, 0.6066, 0.7427], ["O", 0.4324, 0.3607, 0.7641], ["O", 0.0071, 0.0064, 0.962], ["O", 0.9792, 0.8126, 0.7949], ["Ta", 0.9541, 0.6191, 0.6915], ["O", 0.1725, 0.8362, 0.6567], ["O", 0.0281, 0.3239, 0.8503], ["Ta", 0.7679, 0.4052, 0.8144], ["O", 0.6569, 0.341, 0.9649], ["O", 0.3414, 0.6745, 0.6565], ["Sc", 0.1531, 0.0035, 0.937], ["O", 0.69, 0.8517, 0.6565], ["O", 0.6965, 0.1867, 0.911], ["Sc", 0.6697, 0.6441, 0.9385], ["O", 0.184, 0.3594, 0.9618], ["O", 0.8283, 0.0515, 0.8923], ["O", 0.4282, 0.4356, 0.8565], ["O", 0.669, 0.8308, 0.9601], ["O", 0.6178, 0.0584, 0.704], ["O", 0.0114, 0.8287, 0.7031], ["Sc", 0.8049, 0.3296, 0.9423], ["O", 0.5658, 0.4521, 0.9128], ["O", 0.0068, 0.4925, 0.9635], ["O", 0.0847, 0.4388, 0.7654]]}, "structure_after_r2scan": {"lattice_angstrom": [[9.228, 5.328, 0.0], [-9.228, 5.328, 0.0], [0.0, 0.0, 44.237]], "sites_fractional": [["Si", 0.9998, 0.5021, 0.6196], ["Si", 0.1691, 0.8342, 0.6194], ["Si", 0.0038, 0.002, 0.6197], ["Si", 0.1683, 0.3363, 0.6203], ["Si", 0.3352, 0.6672, 0.6192], ["Si", 0.3335, 0.1653, 0.6202], ["Si", 0.503, 0.5027, 0.6194], ["Si", 0.6714, 0.8364, 0.6192], ["Si", 0.4979, 0.9981, 0.618], ["Si", 0.6663, 0.3315, 0.6201], ["Si", 0.8371, 0.6654, 0.619], ["Si", 0.8324, 0.166, 0.6186], ["C", 0.1679, 0.667, 0.6056], ["C", 0.3328, 0.0003, 0.6045], ["C", 0.1688, 0.1694, 0.606], ["C", 0.3351, 0.5009, 0.6054], ["C", 0.5025, 0.8329, 0.6052], ["C", 0.5, 0.3338, 0.6061], ["C", 0.6706, 0.6687, 0.6057], ["C", 0.8369, 0.0017, 0.6053], ["C", 0.6664, 0.1656, 0.605], ["C", 0.8332, 0.4985, 0.6052], ["C", 0.0019, 0.834, 0.6056], ["C", 0.0003, 0.3346, 0.6061], ["Si", 0.1668, 0.6667, 0.5627], ["Si", 0.3328, 0.0, 0.5624], ["Si", 0.1673, 0.1673, 0.563], ["Si", 0.3335, 0.4998, 0.5627], ["Si", 0.5004, 0.833, 0.5625], ["Si", 0.4996, 0.3331, 0.5631], ["Si", 0.6674, 0.667, 0.5627], ["Si", 0.834, 0.0002, 0.5626], ["Si", 0.6665, 0.1665, 0.5625], ["Si", 0.8331, 0.4994, 0.5626], ["Si", 0.0004, 0.8335, 0.5627], ["Si", 1.0, 0.3336, 0.5629], ["C", 0.1667, 0.5, 0.5485], ["C", 0.3333, 0.8333, 0.5485], ["C", 0.1667, 1.0, 0.5485], ["C", 0.3333, 0.3333, 0.5485], ["C", 0.5, 0.6667, 0.5485], ["C", 0.5, 0.1667, 0.5485], ["C", 0.6667, 0.5, 0.5485], ["C", 0.8333, 0.8333, 0.5485], ["C", 0.6667, 1.0, 0.5485], ["C", 0.8333, 0.3333, 0.5485], ["C", 0.0, 0.6667, 0.5485], ["C", 0.0, 0.1667, 0.5485], ["Si", 0.1667, 0.5, 0.5057], ["Si", 0.3333, 0.8333, 0.5057], ["Si", 0.1667, 1.0, 0.5057], ["Si", 0.3333, 0.3333, 0.5057], ["Si", 0.5, 0.6667, 0.5057], ["Si", 0.5, 0.1667, 0.5057], ["Si", 0.6667, 0.5, 0.5057], ["Si", 0.8333, 0.8333, 0.5057], ["Si", 0.6667, 1.0, 0.5057], ["Si", 0.8333, 0.3333, 0.5057], ["Si", 0.0, 0.6667, 0.5057], ["Si", 0.0, 0.1667, 0.5057], ["C", 0.1667, 0.6667, 0.4914], ["C", 0.3333, 0.0, 0.4914], ["C", 0.1667, 0.1667, 0.4914], ["C", 0.3333, 0.5, 0.4914], ["C", 0.5, 0.8333, 0.4914], ["C", 0.5, 0.3333, 0.4914], ["C", 0.6667, 0.6667, 0.4914], ["C", 0.8333, 0.0, 0.4914], ["C", 0.6667, 0.1667, 0.4914], ["C", 0.8333, 0.5, 0.4914], ["C", 0.0, 0.8333, 0.4914], ["C", 0.0, 0.3333, 0.4914], ["Si", 0.1667, 0.6667, 0.4487], ["Si", 0.3333, 0.0, 0.4487], ["Si", 0.1667, 0.1667, 0.4487], ["Si", 0.3333, 0.5, 0.4487], ["Si", 0.5, 0.8333, 0.4487], ["Si", 0.5, 0.3333, 0.4487], ["Si", 0.6667, 0.6667, 0.4487], ["Si", 0.8333, 0.0, 0.4487], ["Si", 0.6667, 0.1667, 0.4487], ["Si", 0.8333, 0.5, 0.4487], ["Si", 0.0, 0.8333, 0.4487], ["Si", 0.0, 0.3333, 0.4487], ["C", 1.0, 0.5, 0.4346], ["C", 0.1667, 0.8333, 0.4346], ["C", 0.0, 0.0, 0.4346], ["C", 0.1667, 0.3333, 0.4346], ["C", 0.3333, 0.6667, 0.4346], ["C", 0.3333, 0.1667, 0.4346], ["C", 0.5, 0.5, 0.4346], ["C", 0.6667, 0.8333, 0.4346], ["C", 0.5, 1.0, 0.4346], ["C", 0.6667, 0.3333, 0.4346], ["C", 0.8333, 0.6667, 0.4346], ["C", 0.8333, 0.1667, 0.4346], ["Si", 1.0, 0.5, 0.3918], ["Si", 0.1667, 0.8333, 0.3918], ["Si", 0.0, 0.0, 0.3918], ["Si", 0.1667, 0.3333, 0.3918], ["Si", 0.3333, 0.6667, 0.3918], ["Si", 0.3333, 0.1667, 0.3918], ["Si", 0.5, 0.5, 0.3918], ["Si", 0.6667, 0.8333, 0.3918], ["Si", 0.5, 1.0, 0.3918], ["Si", 0.6667, 0.3333, 0.3918], ["Si", 0.8333, 0.6667, 0.3918], ["Si", 0.8333, 0.1667, 0.3918], ["C", 0.1667, 0.6667, 0.3776], ["C", 0.3333, 0.0, 0.3776], ["C", 0.1667, 0.1667, 0.3776], ["C", 0.3333, 0.5, 0.3776], ["C", 0.5, 0.8333, 0.3776], ["C", 0.5, 0.3333, 0.3776], ["C", 0.6667, 0.6667, 0.3776], ["C", 0.8333, 0.0, 0.3776], ["C", 0.6667, 0.1667, 0.3776], ["C", 0.8333, 0.5, 0.3776], ["C", 0.0, 0.8333, 0.3776], ["C", 0.0, 0.3333, 0.3776], ["H", 0.1667, 0.6667, 0.3534], ["H", 0.3333, 0.0, 0.3534], ["H", 0.1667, 0.1667, 0.3534], ["H", 0.3333, 0.5, 0.3534], ["H", 0.5, 0.8333, 0.3534], ["H", 0.5, 0.3333, 0.3534], ["H", 0.6667, 0.6667, 0.3534], ["H", 0.8333, 0.0, 0.3534], ["H", 0.6667, 0.1667, 0.3534], ["H", 0.8333, 0.5, 0.3534], ["H", 0.0, 0.8333, 0.3534], ["H", 0.0, 0.3333, 0.3534], ["Si", 0.9991, 0.4984, 0.0011], ["Si", 0.1666, 0.8353, 0.9996], ["Si", 0.9981, 0.9999, 0.9992], ["Si", 0.1666, 0.3338, 1.0], ["Si", 0.3289, 0.6631, 0.0002], ["Si", 0.3311, 0.1669, 0.0004], ["Si", 0.4972, 0.5003, 0.0015], ["Si", 0.6656, 0.8303, 0.9981], ["Si", 0.5005, 0.9982, 0.9994], ["Si", 0.6613, 0.3328, 0.0013], ["Si", 0.8332, 0.6647, 0.9993], ["Si", 0.8294, 0.1642, 0.0002], ["C", 0.1648, 0.6674, 0.0139], ["C", 0.3342, 0.0005, 0.0136], ["C", 0.1644, 0.1667, 0.0141], ["C", 0.3308, 0.4998, 0.0148], ["C", 0.4984, 0.8301, 0.0132], ["C", 0.4959, 0.3331, 0.015], ["C", 0.6668, 0.6663, 0.0139], ["C", 0.8307, 0.9979, 0.0133], ["C", 0.6639, 0.1653, 0.0145], ["C", 0.833, 0.499, 0.0143], ["C", 0.9994, 0.8332, 0.0135], ["C", 0.9986, 0.3311, 0.014], ["Si", 0.1662, 0.667, 0.0569], ["Si", 0.3337, 0.0002, 0.0566], ["Si", 0.166, 0.1668, 0.0567], ["Si", 0.3328, 0.5, 0.0572], ["Si", 0.4999, 0.8324, 0.0564], ["Si", 0.499, 0.333, 0.0572], ["Si", 0.6669, 0.667, 0.0566], ["Si", 0.8326, 0.9993, 0.0564], ["Si", 0.6658, 0.1659, 0.0569], ["Si", 0.8335, 0.5001, 0.0569], ["Si", 0.9999, 0.8331, 0.0564], ["Si", 0.9996, 0.3324, 0.0569], ["C", 0.1667, 0.5, 0.071], ["C", 0.3333, 0.8333, 0.071], ["C", 0.1667, 1.0, 0.071], ["C", 0.3333, 0.3333, 0.071], ["C", 0.5, 0.6667, 0.071], ["C", 0.5, 0.1667, 0.071], ["C", 0.6667, 0.5, 0.071], ["C", 0.8333, 0.8333, 0.071], ["C", 0.6667, 1.0, 0.071], ["C", 0.8333, 0.3333, 0.071], ["C", 0.0, 0.6667, 0.071], ["C", 0.0, 0.1667, 0.071], ["Si", 0.1667, 0.5, 0.1138], ["Si", 0.3333, 0.8333, 0.1138], ["Si", 0.1667, 1.0, 0.1138], ["Si", 0.3333, 0.3333, 0.1138], ["Si", 0.5, 0.6667, 0.1138], ["Si", 0.5, 0.1667, 0.1138], ["Si", 0.6667, 0.5, 0.1138], ["Si", 0.8333, 0.8333, 0.1138], ["Si", 0.6667, 1.0, 0.1138], ["Si", 0.8333, 0.3333, 0.1138], ["Si", 0.0, 0.6667, 0.1138], ["Si", 0.0, 0.1667, 0.1138], ["C", 0.1667, 0.6667, 0.1281], ["C", 0.3333, 0.0, 0.1281], ["C", 0.1667, 0.1667, 0.1281], ["C", 0.3333, 0.5, 0.1281], ["C", 0.5, 0.8333, 0.1281], ["C", 0.5, 0.3333, 0.1281], ["C", 0.6667, 0.6667, 0.1281], ["C", 0.8333, 0.0, 0.1281], ["C", 0.6667, 0.1667, 0.1281], ["C", 0.8333, 0.5, 0.1281], ["C", 0.0, 0.8333, 0.1281], ["C", 0.0, 0.3333, 0.1281], ["Si", 0.1667, 0.6667, 0.1708], ["Si", 0.3333, 0.0, 0.1708], ["Si", 0.1667, 0.1667, 0.1708], ["Si", 0.3333, 0.5, 0.1708], ["Si", 0.5, 0.8333, 0.1708], ["Si", 0.5, 0.3333, 0.1708], ["Si", 0.6667, 0.6667, 0.1708], ["Si", 0.8333, 0.0, 0.1708], ["Si", 0.6667, 0.1667, 0.1708], ["Si", 0.8333, 0.5, 0.1708], ["Si", 0.0, 0.8333, 0.1708], ["Si", 0.0, 0.3333, 0.1708], ["C", 1.0, 0.5, 0.1849], ["C", 0.1667, 0.8333, 0.1849], ["C", 0.0, 0.0, 0.1849], ["C", 0.1667, 0.3333, 0.1849], ["C", 0.3333, 0.6667, 0.1849], ["C", 0.3333, 0.1667, 0.1849], ["C", 0.5, 0.5, 0.1849], ["C", 0.6667, 0.8333, 0.1849], ["C", 0.5, 1.0, 0.1849], ["C", 0.6667, 0.3333, 0.1849], ["C", 0.8333, 0.6667, 0.1849], ["C", 0.8333, 0.1667, 0.1849], ["Si", 1.0, 0.5, 0.2277], ["Si", 0.1667, 0.8333, 0.2277], ["Si", 0.0, 0.0, 0.2277], ["Si", 0.1667, 0.3333, 0.2277], ["Si", 0.3333, 0.6667, 0.2277], ["Si", 0.3333, 0.1667, 0.2277], ["Si", 0.5, 0.5, 0.2277], ["Si", 0.6667, 0.8333, 0.2277], ["Si", 0.5, 1.0, 0.2277], ["Si", 0.6667, 0.3333, 0.2277], ["Si", 0.8333, 0.6667, 0.2277], ["Si", 0.8333, 0.1667, 0.2277], ["C", 0.1667, 0.6667, 0.2419], ["C", 0.3333, 0.0, 0.2419], ["C", 0.1667, 0.1667, 0.2419], ["C", 0.3333, 0.5, 0.2419], ["C", 0.5, 0.8333, 0.2419], ["C", 0.5, 0.3333, 0.2419], ["C", 0.6667, 0.6667, 0.2419], ["C", 0.8333, 0.0, 0.2419], ["C", 0.6667, 0.1667, 0.2419], ["C", 0.8333, 0.5, 0.2419], ["C", 0.0, 0.8333, 0.2419], ["C", 0.0, 0.3333, 0.2419], ["H", 0.1667, 0.6667, 0.2661], ["H", 0.3333, 0.0, 0.2661], ["H", 0.1667, 0.1667, 0.2661], ["H", 0.3333, 0.5, 0.2661], ["H", 0.5, 0.8333, 0.2661], ["H", 0.5, 0.3333, 0.2661], ["H", 0.6667, 0.6667, 0.2661], ["H", 0.8333, 0.0, 0.2661], ["H", 0.6667, 0.1667, 0.2661], ["H", 0.8333, 0.5, 0.2661], ["H", 0.0, 0.8333, 0.2661], ["H", 0.0, 0.3333, 0.2661], ["O", 0.7517, 0.344, 0.8583], ["O", 0.1884, 0.9252, 0.8338], ["O", 0.8302, 0.1604, 0.6562], ["O", 0.9743, 0.3781, 0.9112], ["O", 0.906, 0.1436, 0.7099], ["O", 0.9544, 0.1413, 0.7971], ["O", 0.3206, 0.1673, 0.9633], ["O", 0.5139, 0.5498, 0.7154], ["O", 0.9234, 0.4462, 0.7117], ["O", 0.4974, 0.8558, 0.9062], ["O", 0.2755, 0.1631, 0.9065], ["Ta", 0.0407, 0.3364, 0.8042], ["O", 0.9568, 0.4611, 0.8126], ["O", 0.7257, 0.7351, 0.8976], ["O", 0.3291, 0.1489, 0.6574], ["Ta", 0.5542, 0.7391, 0.7445], ["Ta", 0.2342, 0.3785, 0.8618], ["O", 0.7263, 0.452, 0.7749], ["Sc", 0.3371, 0.8311, 0.9361], ["O", 0.3646, 0.6228, 0.7672], ["O", 0.4494, 0.173, 0.8581], ["Sc", 0.5276, 0.9894, 0.7961], ["O", 0.3986, 0.8356, 0.8262], ["O", 0.1807, 0.4451, 0.7121], ["Ta", 0.1511, 0.9979, 0.6865], ["Sc", 0.5842, 0.3871, 0.8704], ["O", 0.1565, 0.1516, 0.8511], ["Sc", 0.0391, 0.0275, 0.8133], ["O", 0.2845, 0.9158, 0.8949], ["Sc", 0.3525, 0.7837, 0.8729], ["Ta", 0.747, 0.0113, 0.6897], ["O", 0.6747, 0.1918, 0.8058], ["Sc", 0.3447, 0.5144, 0.6836], ["O", 0.5381, 0.2769, 0.7215], ["O", 0.6589, 0.3197, 0.6565], ["Sc", 0.3737, 0.3383, 0.934], ["O", 0.5845, 0.7127, 0.8215], ["Ta", 0.8665, 0.8997, 0.8807], ["Ta", 0.1485, 0.4842, 0.9337], ["O", 0.7039, 0.8346, 0.7129], ["Ta", 0.5995, 0.4516, 0.7439], ["O", 0.995, 0.5066, 0.6572], ["O", 0.4907, 0.5033, 0.9644], ["Sc", 0.3893, 0.6398, 0.8148], ["O", 0.51, 0.5213, 0.6565], ["Ta", 0.2646, 0.0571, 0.8704], ["Sc", 0.5191, 0.1655, 0.6833], ["Sc", 0.6855, 0.6653, 0.6838], ["O", 0.3964, 0.716, 0.7156], ["O", 0.8161, 0.1635, 0.9631], ["Sc", 0.9972, 0.334, 0.6874], ["O", 0.2913, 0.5813, 0.8573], ["O", 0.2356, 0.4073, 0.8137], ["O", 0.0389, 0.9249, 0.896], ["O", 0.4849, 0.9887, 0.6546], ["O", 0.3714, 0.9967, 0.7742], ["O", 0.503, 0.9827, 0.9621], ["Sc", 0.6703, 0.995, 0.9314], ["O", 0.171, 0.3536, 0.6573], ["O", 0.6948, 0.5149, 0.8319], ["O", 0.1507, 0.6872, 0.7089], ["O", 0.8649, 0.8815, 0.8389], ["O", 0.0171, 0.0058, 0.6567], ["Ta", 0.1717, 0.8696, 0.7918], ["O", 0.1846, 0.1329, 0.7155], ["Sc", 0.3334, 0.1425, 0.7459], ["O", 0.8406, 0.6566, 0.6564], ["O", 0.7688, 0.5713, 0.7112], ["O", 0.2431, 0.4051, 0.9062], ["O", 0.1807, 0.8493, 0.9619], ["Sc", 0.8426, 0.242, 0.8789], ["O", 0.1587, 0.7068, 0.7706], ["O", 0.8284, 0.6592, 0.9625], ["O", 0.3056, 0.6514, 0.9626], ["Sc", 0.341, 0.8316, 0.6854], ["Sc", 0.7447, 0.6948, 0.8082], ["O", 0.2136, 0.6492, 0.9096], ["O", 0.3242, 0.9981, 0.7053], ["O", 0.1675, 0.0399, 0.7779], ["O", 0.6041, 0.9002, 0.7672], ["O", 0.6503, 0.652, 0.7647], ["Ta", 0.1973, 0.5887, 0.742], ["O", 0.4274, 0.3437, 0.7643], ["O", 0.0056, 0.0027, 0.9624], ["O", 0.969, 0.8022, 0.795], ["Ta", 0.9526, 0.613, 0.6915], ["O", 0.1719, 0.8339, 0.6569], ["O", 0.0204, 0.3056, 0.8505], ["Ta", 0.7598, 0.3883, 0.8142], ["O", 0.6552, 0.3362, 0.9651], ["O", 0.3376, 0.6693, 0.6565], ["Sc", 0.1497, 0.997, 0.9376], ["O", 0.6869, 0.8451, 0.6567], ["O", 0.691, 0.1776, 0.9113], ["Sc", 0.6669, 0.6369, 0.9385], ["O", 0.1795, 0.3521, 0.9624], ["O", 0.8276, 0.0434, 0.8938], ["O", 0.4148, 0.4069, 0.8573], ["O", 0.6665, 0.825, 0.9606], ["O", 0.6047, 0.0394, 0.7045], ["O", 0.0099, 0.8202, 0.7033], ["Sc", 0.8009, 0.325, 0.9417], ["O", 0.5676, 0.4431, 0.9126], ["O", 0.0033, 0.4868, 0.9634], ["O", 0.075, 0.4203, 0.7652]]}, "definitions": "The barrier for holes is the channel's valence edge less the insulator's, and that for electrons is the insulator's conduction edge less the channel's. By our own rule, the glass's valence edge passes over one filled level for every 20 anions, which in oxides usually puts it 0.2 to 0.7 eV under the highest, and with nitrogen can put it further. Its conduction edge passes over up to as many empty levels that are spread over fewer than ten atoms.", "run_times": ["r²SCAN and HSE06 on the channel's crystal (8 atoms): 8 s on 16 vCPUs (Intel Xeon).", "melt, quench and vibrations of the glass with PET-MAD, 6 runs (104 atoms): 848 to 2,731 s each on 4 vCPUs (AMD EPYC, Intel Xeon).", "r²SCAN relaxation of the glass in the DFT code, 6 runs (104 atoms): 116 to 658 s each on 16 vCPUs (AMD EPYC, Intel Xeon).", "levels of the glass in the DFT code, once with HSE06 and twice with dielectric-dependent PBE0, 6 runs (104 atoms): 251 to 586 s each on 16 vCPUs (AMD EPYC, Intel Xeon).", "melt and quench of the insulator on the channel with PET-MAD, 10 runs (273 atoms): 531 to 1,534 s each on 16 vCPUs (AMD EPYC, Intel Xeon).", "r²SCAN relaxation of the stack in the DFT code, 10 runs (369 atoms): 210 to 668 s each on 16 vCPUs (Intel Xeon)."]}